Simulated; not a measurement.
{"formula": "Sr2CeCu2Se5", "space_group": "C2/m", "property": "spin–orbit splittings at the band edges", "method": {"name": "r²SCAN with spin–orbit coupling", "program": "dft", "known_error": "In our tests on 11 semiconductors with no atom heavier than tellurium, r²SCAN's split-off energies were typically 5% under the measured ones (in Carrier and Wei, arXiv:cond-mat/0403409), while its gaps are usually too narrow, and its spin splittings have had only one test against measurement (Sakano et al., arXiv:1205.3005)."}, "notes": ["The bands, and so the gap, were made self-consistent with spin–orbit coupling, with no atom moved.", "The crystal has an inversion, which with time reversal keeps every level twofold, so no band's spins are split.", "Coordinates of k are in the reciprocal axes of the conventional cell.", "The remaining notes are on the crystal's structure and ground state.", "r²SCAN leaves the 4f electron of trivalent Ce at the Fermi level, which can make an insulator a metal. A partly filled 4f shell has several states in r²SCAN, and a calculation can end in one that is up to 0.1 eV per atom above the lowest.", "r²SCAN puts Cu's and Ag's filled d levels too high, so such a compound's gap is typically 0.6 to 1.1 eV too narrow, and can close."], "caution": "Some of these results are doubtful; see the notes after them.", "values": {"r²SCAN_gap_without_the_coupling_eV": 0.29, "r²SCAN_gap_with_the_coupling_eV": 0.17, "valence_top_at": "Γ", "conduction_bottom_at": "near k = (0.17, 0.5, 0)", "valence_spin_splitting_meV": 0, "valence_spin_splitting_coefficient_α_eV_Å": 0, "conduction_spin_splitting_meV": 0, "conduction_spin_splitting_coefficient_α_eV_Å": 0}, "structure": {"cell": {"a": 13.608, "b": 4.159, "c": 9.675, "beta": 115.54}, "sites": [["Sr", "4i", 0.1707, 0, 0.6946], ["Ce", "2a", 0, 0, 0], ["Cu", "4i", 0.4431, 0, 0.7078], ["Se", "2d", 0, 0.5, 0.5], ["Se", "4i", 0.1574, 0, 0.3119], ["Se", "4i", 0.3805, 0, 0.0714]], "relaxed_in": "r²SCAN", "starting_structure": "a guess, made by putting other elements into another crystal's structure, and relaxing or resizing it with learned potentials"}, "ground_state": {"method": "r²SCAN", "program": "dft", "energy_above_hull_meV_per_atom": 0, "magnetic_order": "none"}, "notes_on_the_results": {"notes": ["In so narrow a gap the coupling may have inverted the bands, which this calculation doesn't check.", "Without the coupling, the conduction edge at the zone-boundary point k = (0.5, 0.5, 0) has three levels within 137 meV. With it, the second pair of levels there lies 203 meV higher than the first, and the third 325 meV higher. The closest fit to one threefold level has a split-off energy of 245 meV. That doesn't count as a value, since they may be unrelated f levels of Ce.", "Without the coupling, the valence edge isn't a threefold level that lies clear of the other bands, so it gets no split-off energy.", "The remaining notes are on the crystal's structure and ground state.", "Its Ce comes out tetravalent, with no moment, which is doubtful in a compound without N, O, F or Cl: in our tests Ce was trivalent in all 30 such compounds that had a gap and a measured structure, though most of their formulas ask for that. So the real crystal, if it exists, may have moments on Ce, and then a narrower gap or none, whatever the method's usual error."]}, "run_times": {"this_property": ["r²SCAN+SOC single point with band energies (10 atoms, 81 k-points, with a search for the band edges over many further k-points): 20 s on 16 vCPUs (AMD EPYC)."]}}